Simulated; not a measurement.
{"material": "amorphous Al₂Zr₂O₇ on monolayer MoTe₂", "family": "amorphous insulators on monolayer channels", "design": {"channel": "MoTe2", "host": "Zr", "guest": "Al", "share": 0.5, "nitrogen": 0}, "what": "one periodic stack of amorphous Al₂Zr₂O₇ and monolayer MoTe₂, with two interfaces", "formula": "Al28Mo12Zr28H8O102Te24", "method": "A stack is periodic, with one perfect trigonal prismatic sheet of 12 formula units between the two faces of a film of the insulator. The film was melted and quenched alone by the learned potential PET-MAD, with every mass set to 25 u, and four hydrogens on each face, which extra anions balance (two H₂O in an oxide). Restraints kept it within 21 Å, the anions apart, and each hydrogen on an anion near its face. That potential, with D3's dispersion, laid the sheet on the film and set the stack's height. Then r²SCAN+rVV10 relaxed its atoms for up to about eight steps at Γ, and r²SCAN at one other k-point lined up the sheet and the film's middle by the potentials at their atoms. The insulator's edges are medians over 6 cells of the glass alone, which PET-MAD quenched and r²SCAN relaxed. They are from PBE0 with 1/ε∞ of exact exchange, in one snapshot of PET-MAD's zero-point and 300 K vibrations. The sheet is cut from the 2H crystal, as r²SCAN+rVV10 relaxes that. Its edges are the free sheet's in HSE06, each moved as spin–orbit coupling moves r²SCAN's. The code is our DFT code, but for the crystal, the spin–orbit shifts and the glass's ε∞, which are VASP's.", "check_against_measurements": {"summary": "This method failed its check, against 20 barriers for holes by photoemission on MoS₂ and WS₂ of one or more layers. A change of insulator was 1.31 eV off (root mean square), where 0.5 was allowed and predicting no change gives 1.28. The values were 1.0 eV off, and the worst, one each of TiO₂ and ZnO, 2.5 eV. Three changes of channel on silica were 0.95 eV off, against 0.57. Six conduction edges by internal photoemission were from 0.4 eV too low to 1.4 eV too high. These figures are from before hydrogen was tethered to the anions in the melt. The channel's gap, which the barrier for electrons subtracts, is unchecked, as are the density, the permittivity and the bonds.", "properties": {}}, "caveats": ["The barriers rest on the dipoles of the film's faces, which the potential and the assumed amount of hydrogen set, and the standard errors leave that out. The potential feels no long-range field, and nothing keeps a film unpolarised. So a stack's barriers are for the film's middle, between faces whose own can differ by 2 eV. An insulator that is grown on a sheet may meet it quite differently, and its screening of the sheet's gap isn't included.", "A stack has a gap if r²SCAN gives it over 0.3 eV at its one k-point. The others are averaged in, and the mean is unsound if they are the majority.", "By our own rule, a cell is partly crystallised if its cations' strongest Bragg peak is over half a perfect crystal's. Glassy ones have 0.15 to 0.4 of it, and some lie between.", "The hybrid's gaps of these glasses can miss those of real films by about 2 eV either way. Silica's is 9.9 eV against a measured 8.9 (Afanas'ev and Stesmans, 2000).", "The quick quench leaves defects in some films, such as molecules of water, or silicon with under four anions."], "this_stack": {"electron_barrier_ev": 1.676, "hole_barrier_ev": 3.286, "r2scan_gap_at_one_k_point_ev": 1.516}, "mean_of_all_stacks": {"electron_barrier_ev": 1.435, "hole_barrier_ev": 3.525, "percent_with_a_gap": 100.0}, "partly_crystallised": false, "strongest_bragg_peak_of_the_cations": 0.168, "closest_pair_across_without_hydrogen": {"atoms": "Te–O", "angstrom": 3.04}, "hydrogens_on_no_anion": 0, "quench_ps": 14.1, "structure_from_learned_potential": {"lattice_angstrom": [[12.271, 0.0, 0.0], [-6.135, 10.627, 0.0], [0.0, 0.0, 26.654]], "sites_fractional": [["Mo", 0.1542, 0.6649, 0.0534], ["Te", 0.8215, 0.3357, 0.9883], ["Te", 0.8195, 0.3309, 0.1212], ["Mo", 0.3195, 0.9995, 0.0529], ["Te", 0.9864, 0.6649, 0.9869], ["Te", 0.9886, 0.6653, 0.1209], ["Mo", 0.1535, 0.1651, 0.0537], ["Te", 0.8224, 0.8334, 0.9856], ["Te", 0.8197, 0.8317, 0.1209], ["Mo", 0.3183, 0.4974, 0.0525], ["Te", 0.9875, 0.1668, 0.9865], ["Te", 0.9868, 0.1645, 0.1211], ["Mo", 0.4871, 0.8329, 0.0531], ["Te", 0.1515, 0.4976, 0.9854], ["Te", 0.1548, 0.4994, 0.1211], ["Mo", 0.4868, 0.3342, 0.0522], ["Te", 0.1524, 0.9984, 0.986], ["Te", 0.1538, 0.9986, 0.1213], ["Mo", 0.6545, 0.6667, 0.0524], ["Te", 0.3183, 0.3309, 0.9852], ["Te", 0.3204, 0.3325, 0.1206], ["Mo", 0.8205, 0.9989, 0.0533], ["Te", 0.4861, 0.6656, 0.9854], ["Te", 0.4857, 0.664, 0.1186], ["Mo", 0.6531, 0.1651, 0.0535], ["Te", 0.3199, 0.8323, 0.9859], ["Te", 0.3208, 0.8337, 0.1204], ["Mo", 0.8194, 0.5003, 0.0549], ["Te", 0.4875, 0.1659, 0.9855], ["Te", 0.4856, 0.1684, 0.1193], ["Mo", 0.9872, 0.8326, 0.0539], ["Te", 0.6556, 0.5, 0.9856], ["Te", 0.6514, 0.5006, 0.1206], ["Mo", 0.9878, 0.3326, 0.0543], ["Te", 0.654, 0.9989, 0.986], ["Te", 0.6536, 0.9981, 0.1206], ["Zr", 0.1693, 0.7964, 0.4921], ["Al", 0.8107, 0.0559, 0.734], ["O", 0.968, 0.777, 0.2224], ["Zr", 0.4351, 0.0251, 0.2732], ["O", 0.7972, 0.1433, 0.6125], ["O", 0.4511, 0.6719, 0.4269], ["O", 0.9168, 0.746, 0.3212], ["Zr", 0.6791, 0.3322, 0.3735], ["O", 0.07, 0.8012, 0.5533], ["O", 0.1141, 0.5573, 0.5512], ["Zr", 0.6379, 0.7605, 0.4009], ["Al", 0.7966, 0.831, 0.7104], ["O", 0.0335, 0.6266, 0.272], ["O", 0.8338, 0.8294, 0.6029], ["O", 0.195, 0.8988, 0.3451], ["O", 0.3184, 0.2414, 0.6213], ["Zr", 0.1543, 0.7293, 0.3242], ["Al", 0.7834, 0.6446, 0.3571], ["Al", 0.9071, 0.8383, 0.2702], ["O", 0.1961, 0.6687, 0.75], ["Al", 0.805, 0.9791, 0.6149], ["O", 0.1156, 0.2041, 0.4522], ["Al", 0.0832, 0.5371, 0.714], ["Zr", 0.8226, 0.4661, 0.7718], ["O", 0.4324, 0.9427, 0.7417], ["O", 0.0692, 0.0068, 0.3735], ["Zr", 0.9963, 0.1189, 0.5188], ["O", 0.5176, 0.9919, 0.5993], ["O", 0.9877, 0.8925, 0.8145], ["O", 0.6628, 0.0591, 0.7006], ["O", 0.3227, 0.8245, 0.2676], ["Al", 0.6607, 0.1362, 0.5822], ["Zr", 0.211, 0.1068, 0.3152], ["Al", 0.071, 0.5426, 0.6124], ["Zr", 0.7049, 0.2581, 0.2498], ["O", 0.0822, 0.6186, 0.3849], ["O", 0.2481, 0.7001, 0.4651], ["O", 0.3189, 0.0889, 0.2659], ["Al", 0.118, 0.4481, 0.5133], ["O", 0.0896, 0.3713, 0.8438], ["O", 0.5295, 0.1398, 0.8302], ["O", 0.6471, 0.6518, 0.3423], ["O", 0.6336, 0.4043, 0.4277], ["O", 0.2855, 0.8502, 0.5573], ["O", 0.7473, 0.4243, 0.2221], ["Zr", 0.0996, 0.2448, 0.7187], ["O", 0.9678, 0.0972, 0.5974], ["O", 0.4048, 0.2564, 0.4694], ["O", 0.1771, 0.558, 0.6611], ["O", 0.9562, 0.6363, 0.7909], ["Al", 0.3906, 0.3676, 0.6612], ["O", 0.1155, 0.0884, 0.6981], ["O", 0.2733, 0.4837, 0.4935], ["O", 0.5337, 0.1475, 0.4099], ["O", 0.619, 0.9472, 0.4133], ["Al", 0.9131, 0.9769, 0.8086], ["Zr", 0.1456, 0.1151, 0.6158], ["Al", 0.0886, 0.9352, 0.699], ["O", 0.8943, 0.0477, 0.8634], ["Zr", 0.5019, 0.9133, 0.6708], ["O", 0.8029, 0.9242, 0.3778], ["O", 0.0419, 0.0014, 0.2698], ["Zr", 0.2454, 0.5855, 0.4122], ["O", 0.3057, 0.7115, 0.3545], ["O", 0.6771, 0.1234, 0.5185], ["O", 0.9098, 0.2153, 0.7059], ["Al", 0.7483, 0.7922, 0.5376], ["Zr", 0.3039, 0.3519, 0.4542], ["O", 0.9351, 0.1544, 0.3394], ["O", 0.0351, 0.2943, 0.5423], ["Zr", 0.9329, 0.3219, 0.3488], ["O", 0.5522, 0.411, 0.6551], ["Zr", 0.9717, 0.0788, 0.398], ["O", 0.838, 0.7209, 0.5219], ["Zr", 0.7385, 0.0002, 0.3219], ["O", 0.808, 0.1879, 0.8984], ["O", 0.2967, 0.3588, 0.7155], ["Al", 0.1837, 0.8259, 0.6108], ["Zr", 0.4662, 0.654, 0.5046], ["O", 0.2984, 0.8501, 0.6615], ["O", 0.3392, 0.5525, 0.2926], ["Al", 0.9807, 0.5221, 0.4325], ["O", 0.1541, 0.8739, 0.7428], ["Zr", 0.3156, 0.5466, 0.7083], ["Al", 0.5555, 0.3978, 0.4845], ["O", 0.3076, 0.4341, 0.3916], ["O", 0.9765, 0.1282, 0.7765], ["O", 0.2845, 0.9698, 0.4519], ["Al", 0.1669, 0.9537, 0.4035], ["O", 0.1311, 0.0897, 0.5407], ["O", 0.8668, 0.356, 0.2903], ["O", 0.5543, 0.0971, 0.2192], ["Zr", 0.9123, 0.7217, 0.5936], ["O", 0.1111, 0.2767, 0.6449], ["O", 0.1266, 0.4311, 0.7429], ["Al", 0.2681, 0.8299, 0.728], ["O", 0.5459, 0.7263, 0.2398], ["O", 0.8714, 0.0662, 0.4601], ["Al", 0.9994, 0.7884, 0.7757], ["Zr", 0.8004, 0.276, 0.6753], ["O", 0.6672, 0.7869, 0.4773], ["Zr", 0.4141, 0.7348, 0.2947], ["O", 0.4828, 0.493, 0.4815], ["Al", 0.662, 0.732, 0.2829], ["O", 0.2411, 0.6624, 0.8682], ["Zr", 0.5972, 0.1086, 0.7692], ["O", 0.4074, 0.5166, 0.6482], ["O", 0.6152, 0.3965, 0.5419], ["O", 0.7524, 0.6763, 0.2514], ["Zr", 0.6809, 0.9833, 0.4859], ["O", 0.6875, 0.2759, 0.7334], ["O", 0.2989, 0.1264, 0.3835], ["O", 0.5859, 0.2282, 0.3053], ["O", 0.9194, 0.4602, 0.711], ["O", 0.7605, 0.5008, 0.3319], ["O", 0.7943, 0.8937, 0.2773], ["O", 0.9671, 0.6212, 0.4741], ["O", 0.0669, 0.4495, 0.4514], ["Al", 0.584, 0.0518, 0.3829], ["O", 0.7662, 0.1101, 0.2558], ["O", 0.7483, 0.0998, 0.7895], ["Al", 0.2511, 0.4153, 0.3275], ["O", 0.7104, 0.52, 0.7424], ["O", 0.7385, 0.167, 0.3627], ["O", 0.8573, 0.3949, 0.4004], ["O", 0.5893, 0.8085, 0.3271], ["O", 0.0513, 0.8478, 0.4473], ["O", 0.5343, 0.9795, 0.3236], ["O", 0.7869, 0.6918, 0.4187], ["O", 0.5049, 0.8522, 0.5065], ["O", 0.8496, 0.3535, 0.8192], ["O", 0.2221, 0.2689, 0.3072], ["O", 0.6737, 0.6893, 0.6826], ["O", 0.7727, 0.5509, 0.6265], ["Al", 0.9021, 0.719, 0.4629], ["Zr", 0.2009, 0.5406, 0.8149], ["Al", 0.9769, 0.2533, 0.6077], ["Al", 0.392, 0.1285, 0.4341], ["Zr", 0.9085, 0.2327, 0.8344], ["O", 0.7813, 0.9009, 0.7668], ["Al", 0.6821, 0.5485, 0.6827], ["Al", 0.6445, 0.3959, 0.6037], ["O", 0.0487, 0.6725, 0.6293], ["O", 0.6, 0.6686, 0.5592], ["O", 0.3549, 0.5724, 0.7817], ["O", 0.4115, 0.7028, 0.5774], ["Al", 0.4273, 0.8518, 0.5608], ["O", 0.1202, 0.4282, 0.3487], ["O", 0.1243, 0.929, 0.6353], ["O", 0.4475, 0.7324, 0.6877], ["O", 0.6359, 0.881, 0.6292], ["Zr", 0.5417, 0.6925, 0.627], ["O", 0.7897, 0.9575, 0.5433], ["O", 0.8384, 0.9763, 0.6808], ["O", 0.9512, 0.3821, 0.6236], ["Zr", 0.8547, 0.5828, 0.2618], ["O", 0.6712, 0.2669, 0.6171], ["O", 0.9329, 0.8134, 0.7154], ["H", 0.5172, 0.667, 0.2125], ["H", 0.008, 0.0562, 0.2636], ["H", 0.0573, 0.8091, 0.2217], ["H", 0.7391, 0.0556, 0.2267], ["H", 0.4864, 0.1456, 0.859], ["H", 0.2598, 0.7301, 0.8909], ["H", 0.8293, 0.0074, 0.8881], ["H", 0.7513, 0.2204, 0.8956]]}, "structure_after_r2scan": {"lattice_angstrom": [[12.271, 0.0, 0.0], [-6.135, 10.627, 0.0], [0.0, 0.0, 26.654]], "sites_fractional": [["Mo", 0.0968, 0.6263, 0.0553], ["Te", 0.7601, 0.2986, 0.9911], ["Te", 0.7601, 0.2929, 0.1224], ["Mo", 0.2583, 0.9616, 0.0546], ["Te", 0.9274, 0.6284, 0.9896], ["Te", 0.9297, 0.6293, 0.1221], ["Mo", 0.0995, 0.1289, 0.0558], ["Te", 0.7638, 0.7972, 0.9876], ["Te", 0.7637, 0.7975, 0.1232], ["Mo", 0.2564, 0.4592, 0.0548], ["Te", 0.9318, 0.1309, 0.9899], ["Te", 0.9301, 0.1288, 0.1224], ["Mo", 0.4307, 0.7995, 0.055], ["Te", 0.093, 0.4609, 0.9863], ["Te", 0.0957, 0.4628, 0.1243], ["Mo", 0.4299, 0.3017, 0.0549], ["Te", 0.0947, 0.9631, 0.9867], ["Te", 0.0972, 0.9638, 0.1237], ["Mo", 0.5983, 0.6295, 0.0552], ["Te", 0.2615, 0.2961, 0.987], ["Te", 0.2628, 0.2973, 0.1233], ["Mo", 0.7603, 0.9615, 0.0552], ["Te", 0.4284, 0.629, 0.9885], ["Te", 0.4269, 0.6279, 0.1204], ["Mo", 0.5937, 0.1254, 0.0559], ["Te", 0.2618, 0.7958, 0.9881], ["Te", 0.2621, 0.7966, 0.1225], ["Mo", 0.7571, 0.4629, 0.0574], ["Te", 0.4285, 0.1306, 0.9885], ["Te", 0.4255, 0.1303, 0.1212], ["Mo", 0.931, 0.7999, 0.0557], ["Te", 0.597, 0.4648, 0.9872], ["Te", 0.5931, 0.4646, 0.1248], ["Mo", 0.9312, 0.299, 0.056], ["Te", 0.5967, 0.9639, 0.9866], ["Te", 0.5956, 0.961, 0.1235], ["Zr", 0.1819, 0.8024, 0.4916], ["Al", 0.8242, 0.0616, 0.7334], ["O", 0.9835, 0.7876, 0.2234], ["Zr", 0.4494, 0.0386, 0.2735], ["O", 0.8099, 0.1501, 0.6124], ["O", 0.4645, 0.6816, 0.4266], ["O", 0.9295, 0.757, 0.3215], ["Zr", 0.6925, 0.3412, 0.3718], ["O", 0.0816, 0.8062, 0.5527], ["O", 0.1261, 0.5653, 0.5509], ["Zr", 0.6507, 0.7697, 0.4], ["Al", 0.8093, 0.8373, 0.7092], ["O", 0.0474, 0.6358, 0.2738], ["O", 0.8455, 0.8368, 0.6027], ["O", 0.2081, 0.9124, 0.346], ["O", 0.3314, 0.2497, 0.62], ["Zr", 0.1699, 0.7434, 0.3241], ["Al", 0.7962, 0.6531, 0.3565], ["Al", 0.9181, 0.8475, 0.2699], ["O", 0.2105, 0.6752, 0.749], ["Al", 0.8177, 0.9861, 0.6142], ["O", 0.127, 0.2151, 0.4521], ["Al", 0.0948, 0.5438, 0.714], ["Zr", 0.8351, 0.4717, 0.7718], ["O", 0.445, 0.9499, 0.7408], ["O", 0.0764, 0.0131, 0.3755], ["Zr", 0.0104, 0.1278, 0.5178], ["O", 0.5309, 0.0002, 0.5989], ["O", 0.998, 0.895, 0.8133], ["O", 0.6759, 0.0646, 0.7007], ["O", 0.3338, 0.8361, 0.2689], ["Al", 0.6742, 0.1437, 0.5819], ["Zr", 0.22, 0.1135, 0.3168], ["Al", 0.0831, 0.5498, 0.6121], ["Zr", 0.7161, 0.2701, 0.2453], ["O", 0.1011, 0.6361, 0.3866], ["O", 0.2671, 0.7104, 0.4664], ["O", 0.3333, 0.1031, 0.2688], ["Al", 0.1313, 0.4567, 0.5128], ["O", 0.1083, 0.3682, 0.8413], ["O", 0.5499, 0.1435, 0.8323], ["O", 0.6607, 0.6621, 0.3416], ["O", 0.6466, 0.4119, 0.4268], ["O", 0.2985, 0.8592, 0.5569], ["O", 0.7579, 0.4385, 0.222], ["Zr", 0.1121, 0.2514, 0.7183], ["O", 0.9805, 0.1047, 0.5961], ["O", 0.4185, 0.2661, 0.4702], ["O", 0.1885, 0.5642, 0.6608], ["O", 0.9716, 0.6415, 0.789], ["Al", 0.4028, 0.3755, 0.6603], ["O", 0.1293, 0.0951, 0.6968], ["O", 0.2871, 0.4915, 0.4945], ["O", 0.5424, 0.1551, 0.408], ["O", 0.6295, 0.9561, 0.4129], ["Al", 0.9238, 0.9799, 0.8078], ["Zr", 0.1586, 0.1226, 0.615], ["Al", 0.1009, 0.9414, 0.6979], ["O", 0.9057, 0.0517, 0.8619], ["Zr", 0.5151, 0.9207, 0.6703], ["O", 0.813, 0.9345, 0.3768], ["O", 0.0525, 0.0099, 0.2711], ["Zr", 0.2601, 0.5975, 0.4117], ["O", 0.3201, 0.7211, 0.3535], ["O", 0.6905, 0.1318, 0.5181], ["O", 0.9229, 0.2217, 0.7053], ["Al", 0.7599, 0.7997, 0.5367], ["Zr", 0.316, 0.3598, 0.4541], ["O", 0.9437, 0.1623, 0.337], ["O", 0.0484, 0.3029, 0.5419], ["Zr", 0.9445, 0.3309, 0.345], ["O", 0.5646, 0.4175, 0.6546], ["Zr", 0.981, 0.089, 0.3967], ["O", 0.8506, 0.7293, 0.5216], ["Zr", 0.7486, 0.0092, 0.3196], ["O", 0.8312, 0.2039, 0.8984], ["O", 0.3087, 0.3653, 0.7145], ["Al", 0.1958, 0.8327, 0.6099], ["Zr", 0.4775, 0.6622, 0.5037], ["O", 0.3105, 0.8572, 0.6606], ["O", 0.3515, 0.5599, 0.293], ["Al", 0.9948, 0.5311, 0.4311], ["O", 0.1662, 0.8798, 0.7414], ["Zr", 0.3281, 0.5545, 0.7077], ["Al", 0.5693, 0.4076, 0.4837], ["O", 0.3176, 0.4453, 0.3923], ["O", 0.9885, 0.1308, 0.775], ["O", 0.2963, 0.9778, 0.4525], ["Al", 0.1766, 0.9629, 0.405], ["O", 0.1437, 0.096, 0.5399], ["O", 0.8785, 0.3625, 0.2861], ["O", 0.5614, 0.1093, 0.2181], ["Zr", 0.9251, 0.73, 0.5932], ["O", 0.1236, 0.2836, 0.6444], ["O", 0.1377, 0.4372, 0.7422], ["Al", 0.281, 0.8362, 0.7273], ["O", 0.556, 0.7318, 0.2384], ["O", 0.8833, 0.0727, 0.4599], ["Al", 0.0123, 0.7932, 0.7744], ["Zr", 0.8139, 0.2833, 0.6752], ["O", 0.681, 0.7966, 0.4764], ["Zr", 0.4251, 0.7421, 0.2925], ["O", 0.4963, 0.5025, 0.4803], ["Al", 0.6726, 0.7403, 0.2818], ["O", 0.242, 0.6566, 0.8687], ["Zr", 0.6117, 0.1142, 0.7696], ["O", 0.4201, 0.5245, 0.6475], ["O", 0.6292, 0.4059, 0.5412], ["O", 0.7669, 0.6876, 0.2515], ["Zr", 0.6932, 0.9915, 0.4851], ["O", 0.7014, 0.2816, 0.734], ["O", 0.3052, 0.1369, 0.3866], ["O", 0.6012, 0.2383, 0.3039], ["O", 0.9311, 0.4666, 0.7103], ["O", 0.7727, 0.5099, 0.3306], ["O", 0.8045, 0.9031, 0.2764], ["O", 0.9779, 0.6263, 0.4739], ["O", 0.0826, 0.4614, 0.4511], ["Al", 0.5968, 0.0619, 0.3823], ["O", 0.7733, 0.1172, 0.254], ["O", 0.7633, 0.1065, 0.7887], ["Al", 0.2609, 0.4241, 0.3283], ["O", 0.7238, 0.5266, 0.7416], ["O", 0.751, 0.1794, 0.3631], ["O", 0.874, 0.4073, 0.397], ["O", 0.5988, 0.8153, 0.3259], ["O", 0.0629, 0.8533, 0.4479], ["O", 0.5508, 0.9906, 0.3226], ["O", 0.7986, 0.699, 0.4185], ["O", 0.5184, 0.8603, 0.5064], ["O", 0.8734, 0.3634, 0.8167], ["O", 0.2277, 0.2746, 0.3108], ["O", 0.686, 0.6957, 0.6817], ["O", 0.7851, 0.5578, 0.6259], ["Al", 0.9133, 0.7243, 0.4627], ["Zr", 0.2117, 0.5398, 0.8146], ["Al", 0.9897, 0.2604, 0.6071], ["Al", 0.4033, 0.1372, 0.4346], ["Zr", 0.9248, 0.2372, 0.8338], ["O", 0.7929, 0.9059, 0.7655], ["Al", 0.695, 0.5552, 0.6821], ["Al", 0.6574, 0.4031, 0.6031], ["O", 0.0607, 0.6796, 0.6292], ["O", 0.6114, 0.6767, 0.5582], ["O", 0.3668, 0.5763, 0.7806], ["O", 0.4236, 0.7119, 0.5777], ["Al", 0.4399, 0.8602, 0.5603], ["O", 0.1311, 0.4405, 0.3481], ["O", 0.135, 0.935, 0.6339], ["O", 0.4599, 0.7397, 0.687], ["O", 0.6487, 0.8884, 0.6292], ["Zr", 0.5544, 0.7002, 0.6262], ["O", 0.7992, 0.9636, 0.5434], ["O", 0.8522, 0.9834, 0.6798], ["O", 0.9639, 0.3888, 0.6233], ["Zr", 0.8697, 0.5948, 0.2604], ["O", 0.6846, 0.2743, 0.6168], ["O", 0.9453, 0.8192, 0.7141], ["H", 0.5251, 0.6715, 0.2113], ["H", 0.0241, 0.0672, 0.261], ["H", 0.0732, 0.822, 0.2213], ["H", 0.7534, 0.0664, 0.2239], ["H", 0.5067, 0.1398, 0.8627], ["H", 0.2498, 0.7204, 0.8916], ["H", 0.8512, 0.014, 0.8902], ["H", 0.7817, 0.245, 0.8971]]}, "definitions": "The barrier for holes is the channel's valence edge less the insulator's, and that for electrons is the insulator's conduction edge less the channel's. By our own rule, the glass's valence edge passes over one filled level for every 20 anions, which in oxides usually puts it 0.2 to 0.7 eV under the highest, and with nitrogen can put it further. Its conduction edge passes over up to as many empty levels that are spread over fewer than ten atoms.", "run_times": ["r²SCAN and HSE06 on the channel in our DFT code, 2 runs (3 to 12 atoms): 17 to 235 s each on 16 vCPUs (AMD EPYC, Intel Xeon).", "melt, quench and vibrations of the glass with PET-MAD, 6 runs (110 atoms): 1,083 to 4,447 s each on 4 vCPUs (AMD EPYC, Intel Xeon).", "r²SCAN relaxation of the glass in our DFT code, 6 runs (110 atoms): 102 to 348 s each on 16 vCPUs (AMD EPYC, Intel Xeon).", "levels of the glass in our DFT code, once with HSE06 and twice with dielectric-dependent PBE0, 6 runs (110 atoms): 188 to 1,112 s each on 16 vCPUs (AMD EPYC, Intel Xeon).", "melt and quench of the film with PET-MAD, 16 runs (166 atoms): 1,392 to 5,990 s each on 4 vCPUs (AMD EPYC, Intel Xeon).", "relaxation of the sheet on the film with PET-MAD and D3, 16 runs (202 atoms): 452 to 1,607 s each on 4 vCPUs (AMD EPYC).", "r²SCAN+rVV10 relaxation of the stack in our DFT code, 16 runs (202 atoms): 108 to 509 s each on 16 vCPUs (AMD EPYC, Intel Xeon)."]}